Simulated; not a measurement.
{"material": "amorphous Si₅₀Ca₂₃La₂₀Al₇ oxynitride with 37% N", "family": "silicate glasses and oxynitrides", "design": {"base": "Si", "second": "Al", "second_percent": 7, "third": "La", "third_percent": 20, "fourth": "Ca", "fourth_percent": 23, "nitrogen": 37}, "nominal_atomic_percent": {"Al": 2.94, "Ca": 9.66, "La": 8.4, "N": 21.45, "O": 36.53, "Si": 21.01}, "method": "One cell of this glass, which learned potentials quenched from the melt and DFT then relaxed. One cell's values scatter about the glass's. Springs kept the hot anions from pairing. So fast a quench leaves more disorder than a real glass has, and the composition may really crystallise or unmix. VASP then calculated the cells in r²SCAN+rVV10 at one k-point, without spin. A cell counts as relaxed if no force is over 0.15 eV/Å. A learned potential proposes how the ions follow a strain or a field, and directions in which it slides are pinned. That can leave one cell's modulus a fifth too high. The moduli are Voigt's averages, an upper bound. Neighbours are counted within 1.32 times the cation's usual distance to its three nearest anions, and their means are over the cations. The mean bond length averages each kind of bond's median. The formation energy is from the elements' crystals and molecules, whose runs had their own cutoff and k-meshes, with no correction. The electrons' responses are plain r²SCAN's. The spectrum is of independent electrons on a finer mesh, with the empty bands raised by HSE06's shift. Tauc's line is fitted where α is 30,000 to 200,000 per cm, and no gap is given where it ends well below the cells' lowest transitions. The index is at 633 nm, from ε∞ in a finite field, with that spectrum's dispersion.", "check_against_measurements": {"summary": "Against measurements on dense films and bulk glasses of oxides and oxynitrides, this method's mean error, and its root-mean-square error in a change, were: density 1% low and 5% (45 cases); Young's modulus 18% low and 21% (29 cases); index 1% high and 3% (34 cases); dielectric constant κ 3% low and 37% (76 cases); Tauc gap 13% low and 23% (31 cases, and 1 with no value). Over amorphous materials of all sorts, they were 1% high and 2% for 50 bond lengths, and 1% high and 13% for 53 coordination numbers. No formation energy or thermal conductivity was compared.", "properties": {"density": {"bar": "met", "least_change_taken_as_resolved": "12%"}, "Young's modulus": {"bar": "missed, with an error in a change of 21% (23% among films), against a bar of 11% and 64% for predicting no change", "least_change_taken_as_resolved": "26%"}, "refractive index": {"bar": "missed, with an error in a change of 4.1% among films, against a bar of 3.5% and 19% for predicting no change", "least_change_taken_as_resolved": "7%"}, "dielectric constant κ": {"bar": "missed, with an error in a change of 37% (45% among films), against a bar of 15% and 90% for predicting no change", "least_change_taken_as_resolved": "45%"}, "Tauc gap": {"bar": "missed, with an error in a change of 23%, against a bar of 9% and 39% for predicting no change", "least_change_taken_as_resolved": "26%"}, "mean bond length": {"bar": "missed, with an error in a change of 2.7% among films, against a bar of 2% and 22% for predicting no change", "least_change_taken_as_resolved": "4%"}, "mean coordination number": {"bar": "missed, with an error in a change of 13% (15% among films), against a bar of 10% and 69% for predicting no change", "least_change_taken_as_resolved": "17%"}}}, "atoms_in_the_cell": {"Al": 3, "Ca": 10, "La": 9, "N": 22, "O": 37, "Si": 21}, "density_g_per_cm3": 3.913, "youngs_modulus_gpa": 112.64, "mean_coordination": 5.209, "mean_bond_length_angstrom": 2.18, "formation_energy_ev_per_atom": -2.528, "static_dielectric_constant": 13.491, "refractive_index": 1.942, "tauc_gap_ev": 4.495, "bulk_modulus_gpa": 89.703, "shear_modulus_gpa": 43.635, "electronic_dielectric_constant": 3.657, "hse06_gap_between_levels_at_gamma_ev": 3.987, "failures": [], "structure_from_the_learned_potential": {"cubic_cell_side_angstrom": 11.11, "positions_angstrom": {"Al": [[5.115, 7.065, 6.336], [6.857, 5.446, 9.935], [5.621, 4.718, 4.225]], "Ca": [[1.24, 10.357, 2.502], [6.513, 7.448, 1.507], [9.312, 2.481, 9.208], [2.128, 5.647, 7.659], [10.767, 8.139, 5.915], [0.182, 5.674, 3.794], [3.521, 10.633, 10.623], [6.759, 4.101, 6.808], [3.536, 4.924, 10.635], [4.868, 9.668, 4.886]], "La": [[8.947, 10.246, 4.106], [3.393, 2.26, 3.383], [11.036, 2.783, 1.925], [1.126, 7.463, 0.618], [0.495, 10.445, 9.363], [6.22, 2.834, 1.006], [6.266, 1.368, 5.084], [10.683, 2.55, 6.129], [7.755, 8.398, 7.712]], "N": [[10.166, 6.078, 1.752], [8.666, 8.423, 1.367], [10.131, 3.767, 4.161], [0.839, 5.996, 9.74], [7.514, 8.942, 10.056], [2.104, 1.325, 9.835], [5.392, 1.34, 2.516], [9.013, 7.606, 4.055], [0.571, 3.435, 8.564], [9.305, 9.737, 6.59], [10.371, 6.437, 7.476], [5.663, 9.899, 1.055], [8.719, 1.176, 5.668], [10.272, 8.211, 9.876], [8.519, 3.732, 1.907], [8.008, 6.039, 6.124], [3.341, 3.542, 8.524], [6.74, 10.451, 3.7], [6.0, 3.868, 9.626], [5.628, 1.913, 7.674], [1.384, 3.693, 0.155], [3.487, 8.025, 6.26]], "O": [[10.349, 0.853, 7.88], [2.74, 9.034, 3.793], [4.848, 3.172, 4.814], [2.079, 4.486, 3.129], [4.714, 4.598, 2.608], [5.192, 5.428, 5.836], [3.049, 6.263, 1.33], [9.946, 4.356, 10.71], [1.35, 6.947, 5.121], [1.614, 9.667, 0.282], [3.7, 0.498, 5.267], [0.011, 8.382, 2.658], [2.843, 9.884, 8.56], [4.848, 8.891, 9.934], [5.539, 6.494, 10.533], [3.627, 6.572, 3.891], [1.912, 1.572, 7.061], [1.901, 1.378, 1.496], [1.667, 10.078, 6.298], [7.702, 5.61, 0.355], [6.733, 6.105, 3.59], [7.244, 3.654, 4.378], [7.995, 5.893, 8.707], [9.788, 1.759, 0.16], [6.395, 7.945, 5.408], [9.006, 3.891, 7.398], [5.835, 0.081, 9.738], [6.082, 10.401, 7.046], [3.878, 2.727, 0.418], [7.949, 0.556, 8.308], [9.623, 10.405, 10.969], [10.173, 0.373, 2.303], [1.235, 1.029, 4.596], [1.114, 8.117, 7.913], [3.328, 6.762, 9.195], [7.676, 0.614, 1.316], [5.606, 7.233, 8.011]], "Si": [[9.12, 5.04, 0.911], [8.994, 8.836, 10.87], [9.654, 7.615, 2.444], [7.611, 6.898, 4.75], [6.293, 0.436, 8.171], [8.618, 3.85, 3.562], [9.268, 0.459, 0.941], [2.448, 8.982, 7.322], [2.703, 7.702, 4.685], [2.323, 2.262, 0.14], [2.0, 2.437, 8.524], [6.15, 9.744, 10.569], [2.18, 0.487, 5.818], [6.286, 11.02, 2.173], [8.973, 5.539, 7.396], [9.047, 0.221, 7.038], [3.306, 5.476, 2.702], [11.047, 7.126, 8.844], [4.915, 3.022, 8.684], [0.432, 4.375, 10.025], [4.767, 7.379, 9.394]]}}, "structure_relaxed_by_dft": {"cubic_cell_side_angstrom": 11.099, "positions_angstrom": {"Al": [[5.129, 7.075, 6.36], [6.857, 5.422, 9.931], [5.609, 4.735, 4.231]], "Ca": [[1.248, 10.346, 2.505], [6.548, 7.453, 1.478], [9.214, 2.49, 9.205], [2.11, 5.602, 7.618], [10.779, 8.141, 5.884], [0.211, 5.687, 3.789], [3.492, 10.624, 10.618], [6.718, 4.12, 6.814], [3.508, 4.922, 10.613], [4.894, 9.663, 4.908]], "La": [[8.942, 10.256, 4.095], [3.387, 2.266, 3.37], [11.031, 2.783, 1.937], [1.108, 7.455, 0.604], [0.477, 10.45, 9.326], [6.225, 2.887, 1.036], [6.26, 1.394, 5.098], [10.677, 2.559, 6.132], [7.796, 8.372, 7.718]], "N": [[10.167, 6.078, 1.74], [8.702, 8.446, 1.373], [10.146, 3.793, 4.157], [0.824, 5.992, 9.718], [7.473, 8.883, 10.072], [2.094, 1.324, 9.813], [5.406, 1.373, 2.518], [9.005, 7.614, 4.055], [0.591, 3.451, 8.522], [9.333, 9.717, 6.607], [10.328, 6.468, 7.452], [5.659, 9.903, 1.083], [8.725, 1.164, 5.66], [10.243, 8.226, 9.835], [8.537, 3.739, 1.913], [7.994, 6.009, 6.093], [3.369, 3.527, 8.526], [6.746, 10.47, 3.719], [6.058, 3.801, 9.63], [5.627, 1.88, 7.66], [1.379, 3.69, 0.149], [3.501, 8.025, 6.267]], "O": [[10.308, 0.885, 7.905], [2.722, 9.022, 3.819], [4.824, 3.195, 4.823], [2.094, 4.475, 3.151], [4.717, 4.594, 2.597], [5.182, 5.446, 5.844], [3.014, 6.245, 1.323], [9.925, 4.356, 10.675], [1.392, 6.89, 5.176], [1.566, 9.665, 0.273], [3.701, 0.501, 5.237], [0.054, 8.33, 2.713], [2.862, 9.869, 8.561], [4.801, 8.839, 10.012], [5.505, 6.425, 10.516], [3.641, 6.576, 3.878], [1.911, 1.575, 7.037], [1.912, 1.379, 1.492], [1.671, 10.075, 6.302], [7.702, 5.616, 0.356], [6.715, 6.116, 3.572], [7.228, 3.673, 4.368], [7.965, 5.866, 8.68], [9.756, 1.793, 0.156], [6.405, 7.944, 5.419], [8.995, 3.881, 7.377], [5.798, 0.036, 9.712], [6.044, 10.35, 7.012], [3.886, 2.722, 0.382], [7.917, 0.491, 8.291], [9.576, 10.422, 10.913], [10.181, 0.358, 2.271], [1.225, 1.031, 4.578], [1.106, 8.121, 7.905], [3.318, 6.732, 9.143], [7.673, 0.617, 1.323], [5.622, 7.259, 8.026]], "Si": [[9.122, 5.035, 0.907], [8.981, 8.839, 10.85], [9.66, 7.609, 2.452], [7.602, 6.902, 4.741], [6.258, 0.39, 8.146], [8.62, 3.871, 3.57], [9.255, 0.473, 0.921], [2.456, 8.967, 7.324], [2.722, 7.683, 4.707], [2.321, 2.263, 0.125], [2.009, 2.44, 8.503], [6.123, 9.714, 10.582], [2.181, 0.489, 5.8], [6.285, 11.033, 2.186], [8.958, 5.529, 7.367], [9.042, 0.213, 7.038], [3.312, 5.474, 2.699], [11.026, 7.125, 8.821], [4.932, 2.971, 8.705], [0.425, 4.365, 9.998], [4.752, 7.356, 9.395]]}}, "run_times": ["melt and quench on the learned potential PET-MAD-S 1.6 (with VASP's single points, to correct its pressure), 6 runs (98 to 102 atoms): 6,289 to 9,777 s each on 4 vCPUs (AMD EPYC).", "r²SCAN+rVV10 relaxation in VASP, 6 runs (98 to 102 atoms): 465 to 2,640 s each on 16 vCPUs (AMD EPYC).", "r²SCAN response to a field in VASP, 4 runs (98 to 102 atoms): 1,716 to 4,133 s each on 16 vCPUs (AMD EPYC).", "r²SCAN+rVV10 force constants in VASP, 4 runs (98 to 102 atoms): 547 to 2,097 s each on 16 vCPUs (AMD EPYC, Intel Xeon).", "r²SCAN+rVV10 elastic constants in VASP, 6 runs (98 to 102 atoms): 913 to 1,503 s each on 16 vCPUs (AMD EPYC, Intel Xeon).", "HSE06 levels in VASP, 4 runs (98 to 102 atoms): 241 to 409 s each on 16 vCPUs (AMD EPYC).", "r²SCAN optical spectrum in VASP, 4 runs (98 to 102 atoms): 851 to 1,090 s each on 16 vCPUs (AMD EPYC)."]}